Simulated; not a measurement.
{"property": "core-level binding energies and their shifts (XPS)", "surface": "bare CoSi₂(111), ending in a Si–Co–Si trilayer", "species": "AsH3 (arsine), adsorbed whole. Its As is bonded to 1 Co of the surface.", "structure_from": "r²SCAN+rVV10 in our DFT code relaxed it, after a search with a learned potential. It's the lowest structure found in which the adsorbate stays whole, and its reactions, which may lead lower, weren't searched for. In that functional it lies at -1.28 eV from the clean slab and the free adsorbate.", "series": ["Core levels after adsorption of the hydrides of Ge, As, Se and Br on bare CoSi₂(111), ending in a Si–Co–Si trilayer, changing the element", "Core levels after adsorption of the hydrides of group 15 on bare CoSi₂(111), ending in a Si–Co–Si trilayer, changing the element", "Core levels after adsorption of the compounds MH3 on bare CoSi₂(111), ending in a Si–Co–Si trilayer, changing the central atom M", "Core levels after adsorption of AsH3 on bare silicides and aluminides, changing the compound"], "slab": "The slab was cut from the bulk crystal, with 3 Si–Co–Si trilayers. The lowest is held at the bulk's places. Here its cell has 54 Si, 27 Co, As and 3 H in all, on 1.10 nm², which makes 0.91 of the added species per nm².", "definition": "A binding energy is the energy that takes one electron out of that atom's core shell, with the other electrons relaxed and the nuclei held, as in the main line of an X-ray photoelectron spectrum (XPS). It counts from the Fermi level. For a shift from a gas, the clean face's work function is added. A shift is this line less the other, so that a positive one is a higher binding energy. Its initial-state part is the change in the depth of the shell's Kohn–Sham level without a hole, and its final-state part is the rest, which is negative where the hole is better screened. Satellites, multiplets and vibrations are left out.", "method": "Plane-wave PAW DFT in VASP 6.6.1, in r²SCAN, RPBE and PBEsol, all on that one structure, with a cutoff of 450 eV, real-space projectors, Gaussian smearing of 0.15 eV, a shifted 3×3 mesh, and the Coulomb kernel cut off across the vacuum. The PAW files are Si_GW, Co, As_GW and H. Each energy is the difference of two self-consistent total energies, with and without the hole (ΔSCF). The hole is spherical and has no spin, and the rest of the core is frozen. The runs have no spin. The electron goes to the Fermi level. Our own classical correction, for a charge and its mirror image with the calculated dipole, takes out the repulsion of the hole's periodic images. Charges are Bader's, from critic2, and count the hole's own. They're only a rough guide to a shift, since a hole makes its atom's basin swell, and the border between two atoms of one element moves easily. So a species' gain of Bader electrons overstates what the hole draws from the slab, most of all where its atom is bonded to the surface. A bond here is a distance within about 0.4 Å of the sum of two covalent radii.", "scale": "The calculation gives only differences, so each functional is made to match one measured line of each element, which no shift depends on: As 3d5/2 at 41.7 eV from the Fermi level in arsenic (as given by the X-Ray Data Booklet); Co 2p3/2 at 778.06 eV from the Fermi level in CoTe₂ (as given by Shelke et al., 2025); Si 2p3/2 at 107.1 eV in SiH4 gas (our estimate from the 107.3 eV that Ozaki et al., 2016 give for Si 2p, which we take for the doublet's centre).", "known_errors": "Our lab check was on faces of metals, clean and with atoms or small molecules. r²SCAN missed 19 measured shifts of the substrate's own top atoms by 0.07 eV on average, or 20% of their mean size (RPBE by 0.06 eV and PBEsol by 0.06 eV), and by 0.1 at most, and had the right sign in 15 of the 15 of 0.2 eV or more. It missed 34 binding energies by 0.20 eV on average, or 0.05% (RPBE by 0.26 eV and PBEsol by 0.27 eV), and by 0.7 at most. In a change of those from one species or surface to another it missed by 0.29 eV, or 23% of the changes' mean size. That met our own marks. It had no case like this one, with such a species on this sort of substrate, so these values' errors may be larger. The scale of As and Co is set in a metallic crystal, and carries over to other materials less well. On such scales r²SCAN's binding energies of gases were off from measurements by -0.1 to +0.1 eV for Sn, -1.2 to -0.3 eV for Ti, -1.1 to -0.3 eV for Cr, +0.3 to +0.4 eV for Fe and +0.2 to +0.9 eV for Co (at most 0.3%), and no other element was tested. A distance between such a line and another element's has that error too, and shifts between like compounds should be surer. On the molecules by which we chose the PAW files, r²SCAN's shifts differed on average from those of all-electron PySCF, whose whole core relaxes, by 0.07 eV for As (3%; 3 molecules; 0.03 eV in the final-state part alone), 0.04 eV for Co (5%; 2 molecules; 0.17 eV in the final-state part alone) and 0.18 eV for Si (7%; 6 molecules; 0.11 eV in the final-state part alone). In tests on Al, Cu or Ru, a line moved by 0.02 eV on average and 0.07 at most with the holes twice as far apart, at the same coverage (6 holes, in PBEsol); by 0.01 eV on average and 0.02 at most with a finer k-mesh (6 holes, in PBEsol); by 0.04 eV on average and 0.14 at most with a cutoff of 600 eV and exact projectors (6 holes, in r²SCAN). At the top of a tall species the holes' distance moved one by 0.11 eV. No thicker slab of a metal was tested. No shift of a surface species from a free molecule was checked against measurements, and such a one also has the error of the face's vacuum level. The lines are for this coverage, and include the field of the species in the other cells. In three PBEsol tests outside metals, a quarter of the coverage moved a line by 0.14 to 0.37 eV, or 14 to 27% of the species' change to the vacuum level. A line also depends on its structure: bonds 0.02 Å shorter moved one molecule's Hf 4f by 0.22 eV.", "substrate": {"about": "Its own lines are of a hole in a supercell of 81 atoms of the bulk crystal, at the slab's calculated lattice. The scales' crystals have lattices of their own, so even a pure metal's line can differ a little from the one that sets its scale.", "binding_energy_eV": {"Co 2p3/2": {"r²SCAN": 778.54, "RPBE": 778.61, "PBEsol": 778.59}, "Si 2p3/2": {"r²SCAN": 99.39, "RPBE": 99.5, "PBEsol": 99.58}}, "clean_face's_work_function_eV": {"r²SCAN": 5.29, "RPBE": 5.06, "PBEsol": 5.2}, "work_function_with_the_species_in_r²SCAN_eV": 4.65}, "lines": [{"line": "As 3d5/2", "atom": "As1", "which_is": "As in AsH3, bonded to 3 H, and to Co of the surface", "atoms_like_it_with_itself": 1, "bond_lengths_ang": {"H": [1.51, 1.51, 1.51], "surface Co": [2.29]}, "height_over_the_clean_face's_outermost_heavy_atom_ang": 1.9, "binding_energy_eV": {"r²SCAN": 42.53, "RPBE": 42.54, "PBEsol": 42.49}, "shifts": [{"from": "free AsH3's As bonded to 3 H", "eV": {"r²SCAN": -1.12, "RPBE": -1.33, "PBEsol": -1.21}, "initial-state_part_in_r²SCAN_eV": 2.24, "final-state_part_in_r²SCAN_eV": -3.36}], "in_r²SCAN": {"bader_charge_without_and_with_the_hole_e": [0.78, 0.42], "species'_gain_of_bader_electrons_with_the_hole": 0.77, "correction_for_the_hole's_images_already_included_eV": -0.02}}, {"line": "Co 2p3/2", "atom": "Co2", "which_is": "surface Co bonded to 7 Si, and to As of the species", "atoms_like_it_with_itself": 1, "bond_lengths_ang": {"Si": "2.30 to 2.48", "species As": [2.29]}, "height_over_the_clean_face's_outermost_heavy_atom_ang": -0.4, "binding_energy_eV": {"r²SCAN": 778.47, "RPBE": 778.52, "PBEsol": 778.51}, "shifts": [{"from": "the substrate's own line", "eV": {"r²SCAN": -0.07, "RPBE": -0.09, "PBEsol": -0.08}, "initial-state_part_in_r²SCAN_eV": 0.09, "final-state_part_in_r²SCAN_eV": -0.16}], "in_r²SCAN": {"bader_charge_without_and_with_the_hole_e": [-0.81, -0.57], "correction_for_the_hole's_images_already_included_eV": 0.0}}], "agreement_of_the_functionals": {"shifts_whose_sign_they_agree_on": 1, "shifts_whose_sign_they_disagree_on": 0, "other_shifts_within_0.1_eV_of_zero_in_one_or_more": 1, "their_mean_span": "0.11 eV, or 18% of the shifts' mean size"}, "clean_face's_top_atoms'_binding_energies_in_r²SCAN_eV": ["Co bonded to 7 Si, 0.7 Å deep: 778.24"], "structure": {"about": "In Å, with z along the outward normal. The atoms with lines are numbered, and the rest of the species and the slab's nearest atoms follow.", "cell_ang": [[11.259, 0.0, 0.0], [-5.629, 9.75, 0.0], [0.0, 0.0, 21.0]], "atoms": ["As1 0.00 0.00 0.00", "Co2 0.00 0.00 -2.29", "H 0.00 -1.33 0.72", "H 1.15 0.66 0.72", "H -1.15 0.66 0.72", "Si 0.00 2.28 -1.94", "Si 1.97 -1.14 -1.94", "Si -1.97 -1.14 -1.94", "Si 1.86 1.07 -3.33", "Si -1.85 1.07 -3.33", "Si 0.00 -2.15 -3.33", "Si 0.00 0.00 -4.78"]}, "run_times": ["the ground state of a slab in VASP, in PBEsol and then RPBE and then r²SCAN (85 atoms): 1,328 s on 16 vCPUs (AMD EPYC).", "a core hole of a slab in VASP, in PBEsol and then RPBE and then r²SCAN, 2 runs (85 atoms): 870 to 1,401 s each on 16 vCPUs (AMD EPYC)."]}